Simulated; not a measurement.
{"subject": "Diffusion of one Ta adatom on W(110) under 3% of biaxial compression", "series": ["Adatoms on W(110) under 3% of biaxial compression, in which the adatom changes", "Ta adatoms on W(110), under strain, in which the biaxial strain changes"], "substrate": "The cell has W₆₄ and one adatom, in 10.62 × 10.62 Å at 109°, and is 22.2 Å high. It was cut from the bcc crystal (a = 3.162 Å in r²SCAN+rVV10), with close-packed rows along x, and its lowest 32 atoms are held. The clean slab was relaxed in each semilocal method, also from one random shake, which found nothing lower by over 0.02 eV. No other reconstruction was tried, whatever the real face does.", "method": {"r²SCAN+rVV10": "Plane-wave PAW in the DFT code, with a cutoff of 450 eV (the middle of a smooth one), 3 × 3 k-points centred on Γ, Gaussian smearing of 0.15 eV extrapolated to zero, and a dipole correction. Spin is collinear, with a free moment. Each site and saddle is converged to 0.03 eV/Å on DFT's own forces, and each saddle's DFT curvature along its path is negative or nearly zero, unless a doubt says otherwise. Forces had an SCF tolerance of 1e-6 eV an atom, which is looser than the default. Each energy had the default, and the program's search for lower electronic states.", "PBEsol": "Converged in the same way at its own lattice constant (-0.2%), with a cutoff of 420 eV. Its points began at r²SCAN+rVV10's, and it had no search of its own for other sites or paths.", "RPBE": "Converged in the same way at its own lattice constant (+1.1%), with a cutoff of 420 eV. Its points began at r²SCAN+rVV10's, and it had no search of its own for other sites or paths.", "search": "The learned potential PET-MAD-S v1.6.0 and then PET-OMat-S v1.0.0, corrected to this case's 9 r²SCAN+rVV10 points, proposed the structures. From 6 unlike places it found 1 site and traced 2 paths between sites, and 2 exchanges with one surface atom, of which DFT followed the lowest if it came within about 0.6 eV of the hops. Every energy here is DFT's, but which sites a saddle joins, and the stability of each point in other directions, rest on that corrected potential. An exchange that DFT didn't follow can still end far below the adatom's lowest site.", "left_out": "The energies have no zero-point or thermal part, and no spin–orbit coupling. The cell is neutral, and the surface has no defects but those named."}, "known_errors": ["No measurement on a strained, capped, alloyed or partly covered metal was compared. Against 87 measured barriers on flat faces, mostly of metals, r²SCAN+rVV10's median error is 26% (0.08 eV), more often too high than too low, which misses our mark of 20%. Between cases that share an adatom or a substrate and differ by over 0.1 eV, it has the right order in 169 of 186 pairs, with a mean error of 47% of the mean difference. The measurements have errors too, and those of different laboratories sometimes differ severalfold. On the 67 that all three have, the median errors are 25% in r²SCAN+rVV10, 26% in PBEsol and 19% in RPBE.", "Against 26 measured adsorption energies of metal atoms, nearly all on metals, r²SCAN+rVV10's median error is 26% (0.53 eV; always guessing the measured median gives 15%), and it binds too strongly in 21. That misses our mark of 10%.", "A harder search from other starts, begun on another potential, was made for 24 random cases of this sort. It changed none of 31 barriers by over 0.03 eV, and 2 more had a value in only one of the searches. Rearranged structures are only met by chance, and it met one over 0.1 eV below the usual search's lowest in 1 of those cases. In one its lowest site was 1.6 eV (20%) higher.", "In 15 random cases on flat metals, two more layers with a finer k-mesh and more vacuum changed barriers by a mean of 0.01 eV (2% of their mean size) and at most 0.03 eV, and adsorption energies by a mean of 0.04 eV (1% or less of their mean size) and at most 0.14 eV. In 1 case the larger cell gave no barrier. In one more the two cells' lowest sites were unlike structures, 2.8 eV apart.", "In 11 random cases on flat metals, a wider cell changed barriers by a mean of 0.01 eV (3% of their mean size) and at most 0.07 eV, and adsorption energies by a mean of 0.04 eV (1% of their mean size) and at most 0.11 eV. In one more the two cells' lowest sites were unlike structures, 1.1 eV apart."], "meanings": "An adsorption energy is from the clean slab and the free atom, and is negative where the atom binds. A barrier for hopping is the highest saddle on the lowest route that was found from the adatom's lowest site to a copy of it, less that site's energy. A structure counts as rearranged, and not as a site, if an atom of the slab has left its place, or if the adatom lies over 2 Å below where it would touch the slab from above (by covalent radii).", "energies_eV": {"barrier for hopping, in the easiest direction": {"r²SCAN+rVV10": 0.711, "PBEsol": 0.71, "RPBE": 0.688}, "adsorption energy": {"r²SCAN+rVV10": -7.259, "PBEsol": -7.8, "RPBE": -6.587}}, "agreement_between_methods": ["The barrier for hopping spans 0.023 eV among these 3 methods, or 3% of their mean size.", "The adsorption energy spans 1.213 eV among these 3 methods, or 17% of their mean size.", "They agree on the sign of each energy that more than one of them gives."], "rates_per_second": {"about": "At 25, 100, 250 and 400 °C, for crossing one copy of that saddle from the site that its barrier counts from, by transition-state theory with no tunnelling or recrossing. Every method takes r²SCAN+rVV10's prefactors, which treat the adatom alone, on a held slab, as a quantum harmonic oscillator. The prefactors haven't been checked against measurements, and an error of 0.1 eV in a barrier changes a rate 49-fold at 25 °C and 5.6-fold at 400 °C.", "hopping, in the easiest direction": {"prefactor": "1.5e12, 1.5e12, 1.5e12, 1.5e12 (from vibrations of 1.4, 3.0 and 5.5 THz at the site, and 2.9 and 5.6 THz across the saddle)", "r²SCAN+rVV10": "1.4e0, 3.7e2, 2.1e5, 7.1e6", "PBEsol": "1.5e0, 3.8e2, 2.2e5, 7.2e6", "RPBE": "3.5e0, 7.6e2, 3.5e5, 1.1e7", "fastest_over_slowest": "2.4, 2, 1.7, 1.5"}}, "routes_in_r²SCAN+rVV10": {"barrier for hopping, in the easiest direction": "Routes of this height span the whole plane. On the corrected potential one of them has 1 move, of 2.7 Å, and advances by (2.7, 0.0) Å."}, "sites_and_saddles_in_r²SCAN+rVV10": {"lowest site": {"place": "a long bridge (the lattice's own site)", "nearest_neighbours_A": "2 W at 2.53, 1 W at 2.81, 1 W at 2.82", "height_over_the_clean_slab's_outermost_atom_A": 1.98, "most_displaced_atom_of_the_slab": "W, by 0.13 Å", "adatom's_Bader_charge_e": 0.34, "adatom's_Hirshfeld_moment_muB": 0.0, "change_in_the_work_function_eV": -0.8, "atoms_around_the_adatom_A": "Ta 0.00 0.00 0.00; W -0.91 -1.29 -1.97; W 0.91 1.29 -1.97; W -1.73 1.22 -1.85; W 1.73 -1.22 -1.85; W 0.00 0.00 -4.20; W -3.56 -1.23 -1.96; W -0.03 3.77 -1.96; W 0.03 -3.77 -1.96; W 3.56 1.23 -1.96"}, "saddle of the hop": {"energy_over_the_lowest_site_eV": 0.711, "place": "a short bridge", "nearest_neighbours_A": "2 W at 2.47", "height_over_the_clean_slab's_outermost_atom_A": 2.0, "most_displaced_atom_of_the_slab": "W, by 0.09 Å", "adatom's_Bader_charge_e": 0.37, "adatom's_Hirshfeld_moment_muB": 0.0, "change_in_the_work_function_eV": -0.76, "adatom's_rough_share_of_the_motion_along_the_path": 0.95, "atoms_around_the_adatom_A": "Ta 0.00 0.00 0.00; W 1.40 0.04 -2.03; W -1.40 -0.04 -2.03; W -0.43 -2.46 -1.92; W 0.43 2.47 -1.92; W 2.21 -2.49 -1.95; W -2.21 2.49 -1.95"}}, "clean_surface": {"work_function_eV": {"r²SCAN+rVV10": 5.13, "PBEsol": 5.03, "RPBE": 4.82}, "top_layer's_d_band_centre_from_the_Fermi_level_eV": {"r²SCAN+rVV10": {"W": -0.04}}}, "free_atom": {"moment_muB": {"r²SCAN+rVV10": 3.0, "PBEsol": 3.0, "RPBE": 3.0}}, "run_times": ["r²SCAN+rVV10 relaxation of a bulk metal in the DFT code (1 atoms): 9 s on 8 vCPUs (AMD EPYC).", "r²SCAN+rVV10 relaxation of a clean slab (64 atoms): 330 s on 16 vCPUs (AMD EPYC).", "search for sites and paths on the learned potential PET-MAD-S v1.6.0 (65 atoms): 229 s on 8 vCPUs (AMD EPYC).", "r²SCAN+rVV10 single points that steer the search in the DFT code, 3 runs (65 atoms): 13 to 21 s each on one H100.", "search for sites and paths on the learned potential PET-OMat-S v1.0.0, corrected to the DFT points so far, 3 runs (65 atoms): 70 to 184 s each on 8 vCPUs (AMD EPYC, Intel Xeon).", "r²SCAN+rVV10 points that settle a minimum, and its search for lower states, in the DFT code (65 atoms): 40 s on one H100.", "r²SCAN+rVV10 points that settle a saddle, and its search for lower states, in the DFT code (65 atoms): 44 s on one H100.", "r²SCAN+rVV10 single point of a clean slab, with the search for lower states, in the DFT code (64 atoms): 688 s on 16 vCPUs (AMD EPYC).", "r²SCAN+rVV10 states of a free atom in the DFT code (1 atoms): 49 s on 8 vCPUs (AMD EPYC).", "r²SCAN+rVV10 single points for the adatom's vibrations in the DFT code, 2 runs (65 atoms): 22 to 33 s each on one H100.", "PBEsol relaxation of a bulk metal in the DFT code (1 atoms): 8 s on 8 vCPUs (AMD EPYC).", "PBEsol relaxation of a clean slab, 2 runs (64 atoms): 25 to 230 s each on 16 vCPUs (AMD EPYC, Intel Xeon 6975P-C).", "PBEsol single point of a clean slab, with the search for lower states, in the DFT code (64 atoms): 453 s on 16 vCPUs (Intel Xeon).", "PBEsol states of a free atom in the DFT code (1 atoms): 16 s on 8 vCPUs (AMD EPYC).", "PBEsol points that settle a minimum, and its search for lower states, in the DFT code (65 atoms): 38 s on one H100.", "PBEsol points that settle a saddle, and its search for lower states, in the DFT code (65 atoms): 36 s on one H100.", "RPBE relaxation of a bulk metal in the DFT code (1 atoms): 7 s on 8 vCPUs (AMD EPYC).", "RPBE relaxation of a clean slab, 2 runs (64 atoms): 37 to 636 s each on 16 vCPUs (Intel Xeon, Intel Xeon Platinum 8375C).", "RPBE single point of a clean slab, with the search for lower states, in the DFT code (64 atoms): 576 s on 16 vCPUs (Intel Xeon).", "RPBE states of a free atom in the DFT code (1 atoms): 17 s on 8 vCPUs (AMD EPYC).", "RPBE points that settle a minimum, and its search for lower states, in the DFT code (65 atoms): 33 s on one H100.", "RPBE points that settle a saddle, and its search for lower states, in the DFT code (65 atoms): 44 s on one H100."]}